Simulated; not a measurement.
{"formula": "Ce3Pb4Sn3", "space_group": "Cmmm", "property": "Bader charges", "method": {"name": "r²SCAN, with Bader's analysis of the density", "program": "our DFT code", "known_error": "In our tests on over 100 crystals, our DFT code's and VASP's mean charges of an element differed by 0.01 e in the median, and by about 0.3 e at most, in perchlorates, where our DFT code's match a calculation with all the electrons."}, "notes": ["Sites are numbered by element in the order of the structure's list, and are given only where an element's atoms differ by 0.05 e or more.", "A Bader charge is not an oxidation state: in a salt it's usually smaller, and in an alloy it also counts how the atoms share the space.", "Our own script averages the atoms' charges, and gives any maximum of the density on a bond between two like atoms of a non-metal or metalloid to those atoms.", "Electrons between the atoms, as in an electride, count as an atom's unless the density has a maximum there.", "The values leave out spin–orbit coupling.", "The remaining notes are on the crystal's structure and ground state.", "r²SCAN leaves the 4f electron of trivalent Ce at the Fermi level, which can make an insulator a metal. A partly filled 4f shell has several states in r²SCAN, and a calculation can end in one that is up to 0.1 eV per atom above the lowest.", "r²SCAN can give a metal moments that are too large, or that the real one lacks, and can choose the wrong order."], "caution": "The crystal's structure or ground state is in some doubt; see the notes after the results.", "structure": {"cell": {"a": 4.614, "b": 26.297, "c": 4.778}, "sites": [["Ce", "2a", 0, 0, 0], ["Ce", "4i", 0, 0.1875, 0], ["Pb", "4i", 0, 0.4053, 0], ["Pb", "4j", 0, 0.0964, 0.5], ["Sn", "2c", 0.5, 0, 0.5], ["Sn", "4j", 0, 0.2881, 0.5]], "relaxed_in": "r²SCAN", "starting_structure": "a calculated one from the Open Quantum Materials Database"}, "values": {"mean_charges_e": {"Ce": 1.32, "Pb": -0.43, "Sn": -0.74}, "charges_of_unlike_sites_e": {"Sn1": -0.5, "Sn2": -0.87}, "mean_basin_volumes_Å3": {"Ce": 23.4, "Pb": 30.7, "Sn": 32.3}}, "ground_state": {"method": "r²SCAN", "program": "our DFT code", "energy_above_hull_meV_per_atom": 5, "magnetic_order": "ferrimagnetic", "kind_of_order_is_decided_in_this_method": false}, "notes_on_the_results": {"notes": ["The remaining notes are on the crystal's structure and ground state.", "The magnetic order is undecided, since the lowest states are too close to rank with confidence."]}, "run_times": {"this_property": ["Our DFT code, r²SCAN single point with Bader charges (10 atoms, 480 k-points, spin-polarised): 2.8 min on 16 vCPUs (Intel Xeon)."]}}